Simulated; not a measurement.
{"formula": "CaGeSi", "space_group": "R-3m", "property": "Bader charges", "method": {"name": "r²SCAN, with Bader's analysis of the density", "program": "our DFT code", "known_error": "In our tests on over 100 crystals, our DFT code's and VASP's mean charges of an element differed by 0.01 e in the median, and by about 0.3 e at most, in perchlorates, where our DFT code's match a calculation with all the electrons."}, "notes": ["A Bader charge is not an oxidation state: in a salt it's usually smaller, and in an alloy it also counts how the atoms share the space.", "Our own script averages the atoms' charges, and gives any maximum of the density on a bond between two like atoms of a non-metal or metalloid to those atoms.", "Electrons between the atoms, as in an electride, count as an atom's unless the density has a maximum there."], "structure": {"cell": {"a": 3.936, "c": 30.108}, "sites": [["Ca", "6c", 0, 0, 0.0793], ["Ge", "6c", 0, 0, 0.1848], ["Si", "6c", 0, 0, 0.3465]], "relaxed_in": "r²SCAN", "starting_structure": "a calculated one from the Open Quantum Materials Database"}, "values": {"mean_charges_e": {"Ca": 1.37, "Ge": -0.66, "Si": -0.7}, "mean_basin_volumes_Å3": {"Ca": 14.6, "Ge": 27.3, "Si": 25.4}}, "ground_state": {"method": "r²SCAN", "program": "our DFT code", "energy_above_hull_meV_per_atom": 10, "magnetic_order": "none"}, "run_times": {"this_property": ["Our DFT code, r²SCAN single point with Bader charges (6 atoms, 784 k-points): 11 s on 4 vCPUs (AMD EPYC)."]}}